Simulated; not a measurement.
{"formula": "CuSn", "space_group": "P6_3/mmc", "property": "surface energy and work function", "of": {"face": "(1 0 -1 1)", "terminations": ["Sn, with Cu at 0.24 Å beneath it as cut", "Cu, with Sn at 1.21 Å beneath it as cut"]}, "method": {"name": "r²SCAN on a slab", "program": "dft", "known_error": "In our r²SCAN tests, work functions were 0.2 eV too low on average and up to 0.7 (37 faces of 16 crystals), and five elements' mean surface energies within 21% of measurement; compounds' are untested."}, "notes": ["The surface stress is rough: in our test on one face of a metal, it went from 0.8 to 1.9 N/m with the mesh and the thickness.", "The cut breaks 19.6 Cu–Sn (2.70 Å) and 3.9 Cu–Cu (2.51 Å) bonds per nm², for the two new faces together.", "The slab's two sides differ, so its energy and stress are their means, and any pair of numbers is in the order of the terminations.", "The slab is bare and stoichiometric. A learned potential (PET-OMat) chose its cut and starting positions, from which r²SCAN relaxed it, with its middle held. A reconstruction may have been missed, and no other thickness was tried.", "The values leave out spin–orbit coupling.", "The remaining notes are on the crystal's structure and ground state.", "r²SCAN puts grey tin, the reference for Sn, about 0.1 eV per atom too far below white tin, the metal (against the real difference in Mehl et al., arXiv:2010.07168). So a metal's formation energy can be about 0.1 eV too high for each Sn atom, as our fit to measured intermetallics also finds, with a wide scatter. That changes its energy above the hull only where elemental Sn is a competing phase."], "structure": {"cell": {"a": 4.135, "c": 5.021}, "sites": [["Cu", "2a", 0, 0, 0], ["Sn", "2c", "1/3", "2/3", 0.25]], "relaxed_in": "r²SCAN", "starting_structure": "a calculated one from the Materials Project", "slab": {"atoms": 20, "thickness_A": 14.6, "surface_cell": {"a": 4.13, "b": 6.5, "gamma": 71.5}}}, "values": {"mean_surface_energy_J_per_m2": 0.99, "work_function_eV": [4.4, 4.24], "mean_tensile_surface_stress_averaged_over_directions_N_per_m": 0.4, "outer_atoms_move_out_from_slab_middle_A": [{"Sn": 0.02}, {"Cu": -0.35}]}, "ground_state": {"method": "r²SCAN", "program": "dft", "energy_above_hull_meV_per_atom": 11, "magnetic_order": "none"}, "notes_on_the_results": {"notes": ["Another cut of this face gives 0.95 J/m²."]}, "run_times": {"this_property": ["The learned potential PET-OMat, first guess at the structure, which DFT may not use (4 atoms): 10 s on 4 vCPUs (AMD EPYC).", "The learned potential PET-OMat, screening and relaxations of candidate slabs, 4 runs (at most 112 atoms): from 19 s (1 face) to 1.7 min (13 faces) on 16 vCPUs, summing to 2.8 min.", "r²SCAN relaxation in a fixed cell, 5 runs (cell with vacuum): from 44 s (12 atoms, 81 k-points, 5 steps) to 17 min (40 atoms, 30 k-points, 5 steps) on 16 vCPUs, summing to 27 min.", "r²SCAN single point, 6 runs: from 12 s (8 atoms, 1,456 k-points) to 3.5 min (20 atoms, 196 k-points, cell with vacuum) on 16 vCPUs, summing to 8.2 min.", "r²SCAN single point, 4 runs: from 5 s (4 atoms, 2,548 k-points) to 62 s (4 atoms, 4,508 k-points) on 4 vCPUs (AMD EPYC), summing to 2.1 min.", "Together these used 10 vCPU-hours.", "These runs were for 5 cuts of its faces together."]}}